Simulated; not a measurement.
{"formula": "TlZnBe3F9", "space_group": "P-6c2", "property": "orbital make-up of the electronic states", "method": {"name": "r²SCAN, with Löwdin's projections of the states", "program": "our DFT code", "known_error": "In our tests on 61 crystals, our DFT code and VASP agreed within 0.05 eV on a centre and 1 point on a share nine times in ten, but another choice of orbitals often changes a share by 10 to 60% of itself, and typically moves a centre by 0.1 eV, or by 0.3 for an early metal's d and 0.7 for a metal's p."}, "notes": ["Our DFT code projects the states on free atoms' orbitals, made orthogonal by Löwdin's method, and our own script averages over energy, so counts and shares are approximate.", "A shell's centre is the mean energy of the middle 80% of its filled states, over all its element's atoms, and its marks are the means around their 10% and 90% points. Its count includes its share of the bonds, so a formally empty shell has one too.", "What a shell has below the lowest energy that is counted, as in the 2s bands of N, O and F, is left out, so its count can be short.", "In our tests against measurement (in arXiv:1505.05245 and arXiv:2007.11150), r²SCAN put the d states of Zn and Cd 1.6 to 3.2 eV too high.", "Energies are from the valence-band top, and states are counted down to −12 eV, or −17 for Tl 6s and Zn 3d. A shell may have gaps between its marks, so its centre is a mean and needn't be a level. Weight in a distant band can pull a mark far out, and the centre too.", "The shares of the highest filled and the lowest empty state are means over any states that are degenerate with them. Those within 0.3 eV can differ, since a flatter band nearby can outweigh that state.", "The rest of the states lies in shells that aren't named, such as most elements' outer s, or in no orbital, as between the atoms. Most metals' empty p shells aren't projected on, so their neighbours' counts and shares take in part of that weight.", "These states are calculated without spin–orbit coupling, which would split Tl 6p.", "The remaining notes are on the crystal's structure and ground state.", "Without spin–orbit coupling, the gap in r²SCAN of a halide of Tl or Pb is typically about 10% too narrow.", "With spin–orbit coupling a gap in r²SCAN is usually too narrow, so it needn't be nearer the real one than the gap without."], "values": {"filled_shells": {"Tl 6s": {"electrons_per_atom": 1.9, "centre_eV": -1.17, "lower_mark_eV": -4.1, "upper_mark_eV": 0.0}, "Tl 6p": {"electrons_per_atom": 0.3, "centre_eV": -2.99, "lower_mark_eV": -4.6, "upper_mark_eV": -1.8}, "Zn 3d": {"electrons_per_atom": 10.0, "centre_eV": -2.73, "lower_mark_eV": -4.7, "upper_mark_eV": -0.8}, "F 2p": {"electrons_per_atom": 5.6, "centre_eV": -3.1, "lower_mark_eV": -5.3, "upper_mark_eV": -1.4}}, "shares_within_0.3_eV_of_the_valence_band_top_percent": {"Tl 6s": 56, "F 2p": 37, "Zn 3d": 3, "the rest": 3}, "shares_within_0.3_eV_of_the_conduction_band_bottom_percent": {"Tl 6p": 85, "F 2p": 5, "the rest": 10}, "shares_of_the_highest_filled_state_percent": {"Tl 6s": 57, "F 2p": 38, "Zn 3d": 3, "the rest": 2}, "shares_of_the_lowest_empty_state_percent": {"Tl 6p": 88, "F 2p": 4, "the rest": 9}}, "structure": {"cell": {"a": 6.674, "c": 9.661}, "sites": [["Tl", "2a", 0, 0, 0], ["Zn", "2c", "1/3", "2/3", 0], ["Be", "6k", 0.4549, 0.057, 0.25], ["F", "6k", 0.4259, 0.2782, 0.25], ["F", "12l", 0.0818, 0.4203, 0.119]], "relaxed_in": "r²SCAN", "starting_structure": "a guess, made by putting other elements into another crystal's structure, and relaxing or resizing it with learned potentials"}, "ground_state": {"method": "r²SCAN", "program": "our DFT code", "energy_above_hull_meV_per_atom": 0, "magnetic_order": "none"}, "run_times": {"this_property": ["Our DFT code, r²SCAN single point with density of states (28 atoms, 75 k-points, 600-point k-mesh for the density of states): 18 s on 16 vCPUs (AMD EPYC)."]}}